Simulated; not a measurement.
{"material": "Os(0001) on IrSi(010) (MnP structure)", "family": "metal films on silicides and a germanide", "design": {"metal": "Os(0001)", "substrate": "IrSi(010)"}, "interface": "Os(0001) on IrSi(010) (MnP structure)", "metal_structure": "hcp", "model": "A clean film on a clean face, at 0 K. It is strained to a common cell with at least six of its atoms to a layer, and never to a smaller one or a multiple of that, even where the two lattices match, so it usually meets the face at many different sites. The work of adhesion is the work to part them, or twice the metal's surface energy if that is less. The contact angle follows from it by the Young–Dupré equation.", "method": "r²SCAN+rVV10 with PAW at 450 eV, in the DFT code. The learned potential PET-MAD searched for the face's reconstruction and the film's placing, and DFT relaxed the lowest that it found, with the ceramic's lower half held and the film's outer layers rigid. There is no dipole correction. Each material's crystal and surface energy, and an insulator's band edges, were calculated once beforehand, and aren't among this design's timed runs.", "check_against_measurements": {"summary": "No measurement of wetting was found for these crystals, so the values are unchecked. On insulating oxides and halides, the same method's changes were 0.73 J/m² off, against 0.84 for predicting none.", "properties": {}}, "work_of_adhesion_J_per_m2": 4.51, "work_to_part_J_per_m2": 4.51, "work_to_part_before_sides_relax_J_per_m2": 4.98, "work_to_part_by_PET_MAD_J_per_m2": 3.57, "given_back_as_sides_relax_J_per_m2": {"film": 0.09, "ceramic": 0.37}, "contact_angle_degrees": 76, "metal_surface_energy_J_per_m2": 3.64, "ceramic_surface_energy_mean_of_both_faces_J_per_m2": 2.35, "first_layer_above_highest_ceramic_atom_angstrom": 2.04, "first_layer_to_nearest_ceramic_atom": {"Os–Ir": {"least_angstrom": 2.5, "mean_angstrom": 2.99, "film_atoms": 16, "film_atoms_near_the_least": 9, "near_means_within_angstrom": 0.35}, "Os–Si": {"least_angstrom": 2.34, "mean_angstrom": 2.71, "film_atoms": 16, "film_atoms_near_the_least": 10, "near_means_within_angstrom": 0.35}}, "in_the_top_angstrom_of_a_cell_of_the_bare_face": "2 Si and 2 Ir", "area_angstrom2": 104.1, "film_principal_strains": [0.0138, -0.006], "angle_as_laid_between_film_shortest_in_plane_bond_and_face_shortest_repeat_degrees": 0.0, "k_mesh": [5, 2, 1], "crystals": ["IrSi is indexed in Pnma, with a = 5.536 Å, b = 3.232 Å, c = 6.268 Å, as DFT relaxed it. It started from the Crystallography Open Database's entry 1527672, which PET-MAD relaxed first."], "structure_relaxed_by_PET_MAD": {"cell_angstrom": [[0.0, 5.536, 0.0], [-18.802, 0.0, 0.0], [0.0, 0.0, 27.703]], "elements": ["Ir", "Ir", "Ir", "Ir", "Ir", "Ir", "Si", "Si", "Si", "Si", "Si", "Si", "Ir", "Ir", "Ir", "Ir", "Ir", "Ir", "Si", "Si", "Si", "Si", "Si", "Si", "Ir", "Ir", "Ir", "Ir", "Ir", "Ir", "Si", "Si", "Si", "Si", "Si", "Si", "Ir", "Ir", "Ir", "Ir", "Ir", "Ir", "Si", "Si", "Si", "Si", "Si", "Si", "Ir", "Ir", "Ir", "Ir", "Ir", "Ir", "Si", "Si", "Si", "Si", "Si", "Si", "Ir", "Ir", "Ir", "Ir", "Ir", "Ir", "Si", "Si", "Si", "Si", "Si", "Si", "Os", "Os", "Os", "Os", "Os", "Os", "Os", "Os", "Os", "Os", "Os", "Os", "Os", "Os", "Os", "Os", "Os", "Os", "Os", "Os", "Os", "Os", "Os", "Os", "Os", "Os", "Os", "Os", "Os", "Os", "Os", "Os", "Os", "Os", "Os", "Os", "Os", "Os", "Os", "Os", "Os", "Os", "Os", "Os", "Os", "Os", "Os", "Os", "Os", "Os", "Os", "Os", "Os", "Os", "Os", "Os", "Os", "Os", "Os", "Os", "Os", "Os", "Os", "Os"], "positions_angstrom": [[-4.977, 0.095, 5.599], [-11.245, 0.095, 5.599], [-17.512, 0.095, 5.599], [-4.422, 2.863, 5.599], [-10.689, 2.863, 5.599], [-16.957, 2.863, 5.599], [-2.867, 1.04, 5.5], [-9.134, 1.04, 5.5], [-15.402, 1.04, 5.5], [-0.264, 3.808, 5.5], [-6.532, 3.808, 5.5], [-12.8, 3.808, 5.5], [-1.307, 0.009, 6.941], [-7.574, 0.009, 6.941], [-13.842, 0.009, 6.941], [-1.824, 2.778, 6.94], [-8.092, 2.778, 6.94], [-14.359, 2.778, 6.94], [-3.515, 4.532, 7.017], [-9.782, 4.532, 7.017], [-16.05, 4.532, 7.017], [-5.884, 1.764, 7.016], [-12.152, 1.764, 7.016], [-18.419, 1.764, 7.016], [-4.983, 0.01, 8.648], [-11.251, 0.01, 8.648], [-17.518, 0.01, 8.648], [-4.418, 2.778, 8.648], [-10.685, 2.778, 8.648], [-16.953, 2.778, 8.648], [-2.742, 1.004, 8.648], [-9.01, 1.004, 8.648], [-15.277, 1.004, 8.648], [-0.392, 3.772, 8.648], [-6.659, 3.772, 8.648], [-12.927, 3.772, 8.648], [-1.26, 5.527, 10.235], [-7.584, 5.534, 10.282], [-13.834, 5.558, 10.332], [-1.82, 2.761, 10.262], [-8.136, 2.777, 10.255], [-14.363, 2.781, 10.355], [-3.494, 4.504, 10.218], [-9.829, 4.55, 10.28], [-16.121, 4.505, 10.331], [-5.928, 1.758, 10.206], [-12.09, 1.762, 10.315], [-18.322, 1.732, 10.319], [-5.003, 5.53, 11.775], [-11.198, 5.578, 12.011], [-17.481, 5.48, 12.068], [-4.469, 2.752, 11.79], [-10.63, 2.819, 12.008], [-17.016, 2.722, 12.105], [-2.786, 1.032, 11.82], [-8.978, 1.046, 11.948], [-15.302, 0.996, 11.976], [-0.401, 3.718, 11.944], [-6.656, 3.739, 11.876], [-12.867, 3.837, 11.936], [-1.372, 5.434, 13.272], [-7.486, 5.467, 13.404], [-13.773, 5.481, 13.491], [-2.041, 2.713, 13.404], [-8.028, 2.725, 13.518], [-14.281, 2.672, 13.42], [-3.684, 4.54, 13.401], [-9.766, 4.534, 13.628], [-16.025, 4.433, 13.683], [-5.759, 1.666, 13.528], [-11.96, 1.735, 13.596], [-18.584, 1.717, 13.618], [-15.318, 8.285, 15.805], [-15.274, 5.55, 15.765], [-12.971, 6.928, 15.713], [-10.555, 8.298, 15.636], [-12.933, 4.112, 15.731], [-10.596, 5.497, 15.73], [-8.188, 6.813, 15.735], [-5.887, 8.272, 15.708], [-8.183, 4.206, 15.748], [-5.834, 5.55, 15.714], [-3.48, 6.928, 15.726], [-1.13, 8.289, 15.806], [-3.477, 4.077, 15.706], [-1.154, 5.515, 15.795], [-17.619, 6.901, 15.797], [-17.614, 4.148, 15.757], [-16.026, 6.899, 17.916], [-16.052, 4.158, 17.879], [-13.672, 5.504, 17.876], [-11.347, 6.937, 17.845], [-13.701, 8.296, 17.874], [-11.333, 4.114, 17.826], [-9.021, 5.522, 17.86], [-6.633, 6.899, 17.826], [-8.992, 8.28, 17.851], [-6.633, 4.157, 17.869], [-4.267, 5.509, 17.849], [-1.945, 6.909, 17.871], [-4.294, 8.28, 17.839], [-1.932, 4.137, 17.881], [-18.38, 5.517, 17.886], [-18.358, 8.286, 17.896], [-15.258, 8.288, 20.048], [-15.258, 5.52, 20.048], [-12.908, 6.904, 20.048], [-10.558, 8.288, 20.048], [-12.908, 4.136, 20.048], [-10.558, 5.52, 20.048], [-8.207, 6.904, 20.048], [-5.857, 8.288, 20.048], [-8.207, 4.136, 20.048], [-5.857, 5.52, 20.048], [-3.507, 6.904, 20.048], [-1.156, 8.288, 20.048], [-3.507, 4.136, 20.048], [-1.156, 5.52, 20.048], [-17.608, 6.904, 20.048], [-17.608, 4.136, 20.048], [-16.042, 6.904, 22.203], [-16.042, 4.136, 22.203], [-13.691, 5.52, 22.203], [-11.341, 6.904, 22.203], [-13.691, 8.288, 22.203], [-11.341, 4.136, 22.203], [-8.991, 5.52, 22.203], [-6.64, 6.904, 22.203], [-8.991, 8.288, 22.203], [-6.64, 4.136, 22.203], [-4.29, 5.52, 22.203], [-1.94, 6.904, 22.203], [-4.29, 8.288, 22.203], [-1.94, 4.136, 22.203], [-18.392, 5.52, 22.203], [-18.392, 8.288, 22.203]]}, "structure_relaxed_by_DFT": {"cell_angstrom": [[0.0, 5.536, 0.0], [-18.802, 0.0, 0.0], [0.0, 0.0, 27.703]], "elements": ["Ir", "Ir", "Ir", "Ir", "Ir", "Ir", "Si", "Si", "Si", "Si", "Si", "Si", "Ir", "Ir", "Ir", "Ir", "Ir", "Ir", "Si", "Si", "Si", "Si", "Si", "Si", "Ir", "Ir", "Ir", "Ir", "Ir", "Ir", "Si", "Si", "Si", "Si", "Si", "Si", "Ir", "Ir", "Ir", "Ir", "Ir", "Ir", "Si", "Si", "Si", "Si", "Si", "Si", "Ir", "Ir", "Ir", "Ir", "Ir", "Ir", "Si", "Si", "Si", "Si", "Si", "Si", "Ir", "Ir", "Ir", "Ir", "Ir", "Ir", "Si", "Si", "Si", "Si", "Si", "Si", "Os", "Os", "Os", "Os", "Os", "Os", "Os", "Os", "Os", "Os", "Os", "Os", "Os", "Os", "Os", "Os", "Os", "Os", "Os", "Os", "Os", "Os", "Os", "Os", "Os", "Os", "Os", "Os", "Os", "Os", "Os", "Os", "Os", "Os", "Os", "Os", "Os", "Os", "Os", "Os", "Os", "Os", "Os", "Os", "Os", "Os", "Os", "Os", "Os", "Os", "Os", "Os", "Os", "Os", "Os", "Os", "Os", "Os", "Os", "Os", "Os", "Os", "Os", "Os"], "positions_angstrom": [[-4.977, 0.095, 5.599], [-11.245, 0.095, 5.599], [-17.512, 0.095, 5.599], [-4.422, 2.863, 5.599], [-10.689, 2.863, 5.599], [-16.957, 2.863, 5.599], [-2.867, 1.04, 5.5], [-9.134, 1.04, 5.5], [-15.402, 1.04, 5.5], [-0.264, 3.808, 5.5], [-6.532, 3.808, 5.5], [-12.8, 3.808, 5.5], [-1.307, 0.009, 6.941], [-7.574, 0.009, 6.941], [-13.842, 0.009, 6.941], [-1.824, 2.778, 6.94], [-8.092, 2.778, 6.94], [-14.359, 2.778, 6.94], [-3.515, 4.532, 7.017], [-9.782, 4.532, 7.017], [-16.05, 4.532, 7.017], [-5.884, 1.764, 7.016], [-12.152, 1.764, 7.016], [-18.419, 1.764, 7.016], [-4.983, 0.01, 8.648], [-11.251, 0.01, 8.648], [-17.518, 0.01, 8.648], [-4.418, 2.778, 8.648], [-10.685, 2.778, 8.648], [-16.953, 2.778, 8.648], [-2.742, 1.004, 8.648], [-9.01, 1.004, 8.648], [-15.277, 1.004, 8.648], [-0.392, 3.772, 8.648], [-6.659, 3.772, 8.648], [-12.927, 3.772, 8.648], [-1.255, 5.499, 10.237], [-7.564, 5.508, 10.281], [-13.815, 5.518, 10.329], [-1.839, 2.73, 10.256], [-8.142, 2.748, 10.272], [-14.373, 2.746, 10.341], [-3.476, 4.506, 10.183], [-9.794, 4.547, 10.241], [-16.075, 4.509, 10.27], [-5.938, 1.762, 10.178], [-12.124, 1.764, 10.271], [-18.375, 1.736, 10.259], [-5.004, 5.542, 11.712], [-11.222, 5.595, 11.901], [-17.512, 5.506, 11.919], [-4.436, 2.762, 11.735], [-10.619, 2.833, 11.908], [-16.994, 2.749, 11.945], [-2.799, 1.002, 11.795], [-9.007, 1.029, 11.908], [-15.332, 0.974, 11.922], [-0.385, 3.721, 11.881], [-6.612, 3.725, 11.84], [-12.84, 3.801, 11.903], [-1.334, 5.451, 13.222], [-7.494, 5.459, 13.314], [-13.782, 5.481, 13.39], [-2.043, 2.724, 13.325], [-7.994, 2.715, 13.434], [-14.301, 2.666, 13.327], [-3.71, 4.51, 13.337], [-9.799, 4.512, 13.564], [-16.076, 4.422, 13.603], [-5.709, 1.631, 13.486], [-11.909, 1.72, 13.546], [-18.513, 1.743, 13.544], [-15.325, 8.308, 15.707], [-15.285, 5.562, 15.674], [-12.994, 6.949, 15.61], [-10.565, 8.309, 15.553], [-12.948, 4.123, 15.626], [-10.598, 5.513, 15.63], [-8.205, 6.826, 15.639], [-5.9, 8.308, 15.611], [-8.188, 4.236, 15.644], [-5.856, 5.551, 15.613], [-3.462, 6.942, 15.625], [-1.134, 8.308, 15.715], [-3.47, 4.098, 15.623], [-1.149, 5.535, 15.711], [-17.619, 6.927, 15.716], [-17.614, 4.172, 15.659], [-16.037, 6.924, 17.812], [-16.059, 4.169, 17.782], [-13.681, 5.522, 17.774], [-11.356, 6.945, 17.75], [-13.699, 8.325, 17.777], [-11.352, 4.137, 17.728], [-9.011, 5.546, 17.768], [-6.647, 6.924, 17.729], [-9.014, 8.294, 17.754], [-6.648, 4.162, 17.766], [-4.295, 5.536, 17.743], [-1.95, 6.919, 17.779], [-4.3, 8.3, 17.736], [-1.93, 4.162, 17.788], [-18.392, 5.538, 17.799], [-18.373, 8.312, 17.799], [-15.271, 8.308, 19.9], [-15.271, 5.54, 19.9], [-12.921, 6.924, 19.9], [-10.57, 8.308, 19.9], [-12.921, 4.156, 19.9], [-10.57, 5.54, 19.9], [-8.22, 6.924, 19.9], [-5.87, 8.308, 19.9], [-8.22, 4.156, 19.9], [-5.87, 5.54, 19.9], [-3.519, 6.924, 19.9], [-1.169, 8.308, 19.9], [-3.519, 4.156, 19.9], [-1.169, 5.54, 19.9], [-17.621, 6.924, 19.9], [-17.621, 4.156, 19.9], [-16.054, 6.924, 22.056], [-16.054, 4.156, 22.056], [-13.704, 5.54, 22.056], [-11.354, 6.924, 22.056], [-13.704, 8.308, 22.056], [-11.354, 4.156, 22.056], [-9.004, 5.54, 22.056], [-6.653, 6.924, 22.056], [-9.004, 8.308, 22.056], [-6.653, 4.156, 22.056], [-4.303, 5.54, 22.056], [-1.952, 6.924, 22.056], [-4.303, 8.308, 22.056], [-1.952, 4.156, 22.056], [-18.405, 5.54, 22.056], [-18.405, 8.308, 22.056]]}, "notes_on_the_results": {"warnings": ["The ceramic's top, from which the height is taken, is at its highest Si, and 0.22 Å above the bare face's. Of the atoms in its outer 1 Å, 5 of 6 Si have risen by 0.10 to 0.22 Å and 2 of 6 Ir have risen by 0.13 to 0.17 Å. The rest have kept their heights within 0.1 Å."]}, "run_times": ["search of a film's placings with PET-MAD (136 atoms): 83 s on 16 vCPUs (Intel Xeon).", "r²SCAN+rVV10 relaxation of a slab, 5 runs (64 to 136 atoms): 97 to 1,211 s each on 16 vCPUs (AMD EPYC, Intel Xeon)."]}